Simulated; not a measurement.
{"formula": "VO2F", "space_group": "Pnma", "property": "Bader charges", "method": {"name": "r²SCAN+rVV10, with Bader's analysis of the density", "program": "our DFT code", "known_error": "In our tests on over 100 crystals, our DFT code's and VASP's mean charges of an element differed by 0.01 e in the median, and by about 0.3 e at most, in perchlorates, where our DFT code's match a calculation with all the electrons."}, "notes": ["Sites are numbered by element in the order of the structure's list, and are given only where an element's atoms differ by 0.05 e or more.", "A Bader charge is not an oxidation state: in a salt it's usually smaller, and in an alloy it also counts how the atoms share the space.", "Our own script averages the atoms' charges, and gives any maximum of the density on a bond between two like atoms of a non-metal or metalloid to those atoms.", "The remaining notes are on the crystal's structure and ground state.", "In our tests on thirteen oxides of pentavalent V, the gap in r²SCAN was from 13% narrower than the measured one to 30% wider, and more often wider."], "structure": {"cell": {"a": 12.562, "b": 3.554, "c": 4.208}, "sites": [["V", "4c", 0.0924, 0.25, 0.1109], ["O", "4c", 0.0927, 0.25, 0.484], ["O", "4c", 0.4373, 0.25, 0.5027], ["F", "4c", 0.2253, 0.25, 0.0048]], "relaxed_in": "r²SCAN+rVV10", "starting_structure": "a calculated one from the Materials Project"}, "values": {"mean_charges_e": {"V": 2.36, "O": -0.9, "F": -0.56}, "charges_of_unlike_sites_e": {"O1": -0.71, "O2": -1.09}, "mean_basin_volumes_Å3": {"V": 6.7, "O": 13.1, "F": 14.0}}, "ground_state": {"method": "r²SCAN+rVV10", "program": "our DFT code", "energy_above_hull_meV_per_atom": 8, "magnetic_order": "none"}, "notes_on_the_results": {"notes": ["The remaining notes are on the crystal's structure and ground state.", "Another structure of this formula, one from the Materials Project in space group Cc, lies 8 meV per atom below the crystal."]}, "run_times": {"this_property": ["Our DFT code, r²SCAN+rVV10 single point with Bader charges (16 atoms, 224 k-points): 28 s on 4 vCPUs (AMD EPYC)."]}}